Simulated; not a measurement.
{"fragment": "cyclo[CCCH(O)CHCH]", "formula": "C5H3O", "face": "Ru(10-15)", "about": "Part of a network of reactions for the thermal atomic layer deposition of Ru on itself. The slab was cut from the crystal at rev-vdW-DF2's lattice (a = 2.711, c = 4.276 Å), and is 7.2 Å thick, with its lowest 50% of atoms held. It has narrow (0001) terraces, between steps of both close-packed sorts. In rev-vdW-DF2's tests of this slab with Cl, CO and an adatom, a finer k-mesh than the energies' moved an energy of adsorption by up to 0.01 eV (0.6%), a wider cell (where the site was the same) by 0.01 eV (0.6%), and more held layers by 0.13 eV (7.0%), where the percentages are of those energies' mean size.", "method": "Plane-wave PAW DFT. rev-vdW-DF2 made the structures and vibrations, from starts that learned potentials proposed, and r²SCAN+rVV10, optB88-vdW and RPBE are single points on those structures. optB88-vdW is close kin to rev-vdW-DF2, so their agreement shows little, and RPBE has no dispersion, so it binds large fragments too weakly. A star marks what is adsorbed. Each fragment is alone in its cell on a clean face, where a film that grows is crowded and rough. Energies are electronic, with no zero-point energy unless they say so. The slab is Ru80, with its lowest 40 atoms held, in a cell of 1.35 nm² by 25 Å, with a dipole correction. Its k-mesh is 2×2 shifted for structures and 3×3 for energies, which are extrapolated from a Gaussian smearing of 0.2 eV. Each energy had a search for lower electronic states. rev-vdW-DF2's also tested for a magnet, and the other methods have spin only where it found one. Free molecules and solids were relaxed in rev-vdW-DF2 too, in cells and meshes of their own, and each method has one cutoff for them and the slab. Atoms count as bonded within 1.22 times the sum of their covalent radii plus 0.1 Å, and hollows of different stacking aren't told apart. Wavenumbers are with the slab held still, so by the reduced mass the stretch of a bond to one of its atoms is too low, by up to about half where that atom is much the lighter.", "search": "The learned potential PET-MAD relaxed 112 starts, which were made by docking it at random sites. It then tried 96 changes to the lowest. Another learned potential relaxed 144 more starts. DFT relaxed 5 of the proposed structures.", "known_errors": ["Against 9 binding energies of H, O and small molecules on Ru, Rh and Ir, derived from measurements, the mean absolute error was 0.33 eV (29% of the mean size) in rev-vdW-DF2, 0.49 (43%) in r²SCAN+rVV10, 0.33 (29%) in optB88-vdW and 0.29 (25%) in RPBE. In rev-vdW-DF2, all of them were too strong. RPBE's error is mostly that of NH₃ and two alkanes, which it binds too weakly or not at all. In rev-vdW-DF2, 7 differences between them of over 0.2 eV (0.61 on average) were 25% off, and 100% had the right sign. So rev-vdW-DF2 missed our pass mark (0.2 eV and 25%, with differences under 50% off and 85% right in sign). Trends between faces are barely tested. No measured case had a halogen, a precursor or a large ligand, or was on Mo or a compound.", "A random 75 early fragments were searched again, about three times as hard and from another seed. In rev-vdW-DF2 that found a state over 0.1 eV lower (3% of a mean formation energy) in 6 of them, by at most 0.8 eV. The larger ones among them had had about 50 to 65 starts on PET-MAD, where later ones have 112."], "first_starts_that_became_something_else_on_PET-MAD": {"cyclo[C(O)CCCHCH]* + H*": 10, "CCCHCHCO* + H*": 7, "CCCHCHCHO*": 6, "cyclo[CCCH(O)CCH]* + H*": 3, "others": 1}, "formation_energy_eV": {"reaction": "H2O(g) + 5 CH4(g) → cyclo[CCCH(O)CHCH]* + 9.5 H2(g)", "rev-vdW-DF2": 4.98, "r²SCAN+rVV10": 5.55, "optB88-vdW": 5.11, "RPBE": 7.34, "range": "2.36 eV, 41% of their mean size (0.57 eV without RPBE)", "signs": "agree"}, "in_rev-vdW-DF2": {"bonded": "O to 2 Ru; C to 2 Ru (×2); C to 1 Ru (×2)", "bonds_to_the_slab_Å": {"O1–Ru(s)": [2.02, 2.24], "C4–Ru(s)": [2.01, 2.24], "C5–Ru(s)": [2.1, 2.17], "C6–Ru(s)": [2.29], "C8–Ru(s)": [2.13]}, "own_bonds_Å": {"O1–C2": 1.44, "C2–H3": 1.11, "C2–C4": 1.51, "C4–C5": 1.42, "C5–C6": 1.49, "C6–H7": 1.1, "C2–C8": 1.54, "C6–C8": 1.46, "C8–H9": 1.09}, "bader_charge_e": -1.25, "bader_charges_e": {"O1": -0.96, "C2": 0.47, "H3": 0.04, "C4": -0.28, "C5": -0.31, "C6": -0.15, "H7": 0.04, "C8": -0.15, "H9": 0.05}, "work_function_eV": {"clean": 4.87, "with_it": 4.58}, "d_band_centre_of_the_bonded_atoms_when_clean_eV": -1.46, "largest_move_of_a_slab_atom_Å": 0.12, "wavenumbers_cm-1": "130 191 254 315 334 355 403 480 525 585 700 725 759 873 876 929 974 991 1027 1147 1201 1211 1236 1260 2885 2935 3044", "poses_and_their_eV_above_it_on_the_structures_mesh": [["O to 2 Ru; C to 2 Ru (×2); C to 1 Ru (×2)", 0.0], ["O to 2 Ru; C to 3 Ru (×2); C to 2 Ru; C to 1 Ru", 0.01], ["O to 1 Ru; C to 2 Ru (×2); C to 1 Ru (×2)", 0.02], ["O to 1 Ru; C to 2 Ru (×2); C to 1 Ru (×2)", 0.19], ["O to 2 Ru; C to 3 Ru (×2)", 0.35]], "structure_Å": "O1 0.00 0.00 0.76; C2 -0.55 1.17 1.42; H3 -1.00 0.81 2.36; C4 -1.58 1.81 0.52; C5 -1.44 3.22 0.48; C6 -0.19 3.57 1.23; H7 -0.07 4.52 1.77; C8 0.42 2.33 1.68; H9 1.06 2.30 2.57; Ru(s) -0.52 -0.22 -1.41; Ru(s) 1.80 0.10 -0.15; Ru(s) -0.82 2.49 -1.46; Ru(s) -2.92 0.94 -0.70; Ru(s) -3.13 3.68 -0.67; Ru(s) 1.50 2.78 -0.10"}, "run_times": ["a search for a fragment's poses with the learned potential PET-MAD (89 atoms): 741 s on 16 vCPUs (AMD EPYC).", "relaxations with a learned potential, and not DFT (89 atoms): 28 s on one shared H100.", "rev-vdW-DF2 relaxation of a slab, 6 runs (80 to 89 atoms): 45 to 224 s each on 16 vCPUs (AMD EPYC, Intel Xeon).", "rev-vdW-DF2 single point on a slab, with a search for lower electronic states, 4 runs (80 to 89 atoms): 31 to 1,276 s each on 16 vCPUs (AMD EPYC, Intel Xeon).", "r²SCAN+rVV10 single point on a slab, with a search for lower electronic states, 2 runs (80 to 89 atoms): 170 to 262 s each on 16 vCPUs (AMD EPYC).", "optB88-vdW single point on a slab, with a search for lower electronic states, 2 runs (80 to 89 atoms): 45 to 78 s each on 16 vCPUs (AMD EPYC).", "RPBE single point on a slab, with a search for lower electronic states, 2 runs (80 to 89 atoms): 39 to 54 s each on 16 vCPUs (AMD EPYC).", "rev-vdW-DF2 force constants of an adsorbate by finite differences in the DFT code, 2 runs (89 atoms): 517 to 611 s each on 16 vCPUs (AMD EPYC)."]}